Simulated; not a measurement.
{"formula": "Ca4IrO6", "space_group": "R-3c", "property": "shifts of the vibrations at Γ with pressure", "method": {"name": "harmonic modes at Γ, from force constants by displacements in r²SCAN, in cells with 2% less and more volume, with the shape and atoms relaxed, in the same magnetic order", "program": "The DFT code, with our own scripts for the modes and their slopes", "known_error": "In our only test on a metal, Sb, the slope was nearly twice the measured one, while in 14 insulators without moments, half of 62 measured slopes, all under 10 cm⁻¹ per GPa, were met within 0.4."}, "notes": ["A Grüneisen parameter is −d ln ν/d ln V, and a slope is that times the frequency over the bulk modulus, both at zero pressure and 0 K.", "In our tests, two codes' Grüneisen parameters differed by up to 0.15 for lines above 170 cm⁻¹, and mostly by up to 0.4 for those from 90 to 150, and none under 90 was compared. For a line near 90 cm⁻¹ that pressure softens fast, they were −5.9 and −4.4.", "The magnetic order lowers the symmetry, and so splits some lines. Their means are given.", "The k-points can move a metal's low modes far: in our tests a denser mesh raised one by half in one metal, and made a large imaginary one real in another.", "The values leave out spin–orbit coupling.", "The remaining notes are on the crystal's structure and ground state.", "The ground state's two gaps alone don't show whether spin–orbit coupling has inverted the bands.", "Without a U, r²SCAN can turn an insulating oxide or halide with moments into a metal.", "The magnetic orders were compared without spin–orbit coupling, which is strong on Ir, and can change which is lowest.", "r²SCAN can give a metal moments that are too large, or that the real one lacks, and can choose the wrong order."], "caution": "Some of these results are doubtful; see the notes after them.", "values": {"highest_mode_slope_cm-1_per_GPa": 4.7, "highest_mode_gruneisen_parameter": 0.87, "least_gruneisen_parameter_of_modes_from_50_cm-1": 0.61, "modes": [{"frequency_cm-1": 118, "symmetry": "Eg", "allowed_in": "Raman", "gruneisen_parameter": 1.8, "slope_cm-1_per_GPa": 1.8, "kinetic_energy_and_motion": "Ca 71%, O 29%"}, {"frequency_cm-1": 122, "symmetry": "Eu", "allowed_in": "infrared", "gruneisen_parameter": 1.1, "slope_cm-1_per_GPa": 1.1, "kinetic_energy_and_motion": "Ir 74%, O 18%; shifts IrO₆ groups"}, {"frequency_cm-1": 153, "symmetry": "A2g", "allowed_in": "neither Raman nor infrared", "gruneisen_parameter": 2.2, "slope_cm-1_per_GPa": 2.8, "kinetic_energy_and_motion": "O 51%, Ca 49%"}, {"frequency_cm-1": 157, "symmetry": "Eu", "allowed_in": "infrared", "gruneisen_parameter": 2.6, "slope_cm-1_per_GPa": 3.5, "kinetic_energy_and_motion": "Ca 73%, Ir 16%"}, {"frequency_cm-1": 157, "symmetry": "A1u", "allowed_in": "neither Raman nor infrared", "gruneisen_parameter": 0.7, "slope_cm-1_per_GPa": 1.0, "kinetic_energy_and_motion": "Ir 77%, O 16%; shifts IrO₆ groups"}, {"frequency_cm-1": 158, "symmetry": "A2u", "allowed_in": "infrared", "gruneisen_parameter": 1.8, "slope_cm-1_per_GPa": 2.3, "kinetic_energy_and_motion": "Ca 69%, Ir 18%"}, {"frequency_cm-1": 162, "symmetry": "A1g", "allowed_in": "Raman", "gruneisen_parameter": 2.6, "slope_cm-1_per_GPa": 3.6, "kinetic_energy_and_motion": "Ca 98%"}, {"frequency_cm-1": 174, "symmetry": "Eg", "allowed_in": "Raman", "gruneisen_parameter": 1.76, "slope_cm-1_per_GPa": 2.6, "kinetic_energy_and_motion": "Ca 95%"}, {"frequency_cm-1": 178, "symmetry": "Eu", "allowed_in": "infrared", "gruneisen_parameter": 1.52, "slope_cm-1_per_GPa": 2.3, "kinetic_energy_and_motion": "Ca 81%, Ir 16%"}, {"frequency_cm-1": 180, "symmetry": "A2u", "allowed_in": "infrared", "gruneisen_parameter": 3.03, "slope_cm-1_per_GPa": 4.6, "kinetic_energy_and_motion": "Ca 82%"}, {"frequency_cm-1": 189, "symmetry": "A2g", "allowed_in": "neither Raman nor infrared", "gruneisen_parameter": 2.5, "slope_cm-1_per_GPa": 4.0, "kinetic_energy_and_motion": "Ca 51%, O 49%"}, {"frequency_cm-1": 211, "symmetry": "Eg", "allowed_in": "Raman", "gruneisen_parameter": 2.72, "slope_cm-1_per_GPa": 4.8, "kinetic_energy_and_motion": "Ca 82%, O 18%"}, {"frequency_cm-1": 216, "symmetry": "A1u", "allowed_in": "neither Raman nor infrared", "gruneisen_parameter": 2.76, "slope_cm-1_per_GPa": 5.0, "kinetic_energy_and_motion": "Ca 82%"}, {"frequency_cm-1": 223, "symmetry": "A2g", "allowed_in": "neither Raman nor infrared", "gruneisen_parameter": 1.38, "slope_cm-1_per_GPa": 2.6, "kinetic_energy_and_motion": "Ca 93%"}, {"frequency_cm-1": 226, "symmetry": "A1g", "allowed_in": "Raman", "gruneisen_parameter": 2.21, "slope_cm-1_per_GPa": 4.2, "kinetic_energy_and_motion": "O 98%; turns IrO₆ groups"}, {"frequency_cm-1": 237, "symmetry": "Eu", "allowed_in": "infrared", "gruneisen_parameter": 2.37, "slope_cm-1_per_GPa": 4.7, "kinetic_energy_and_motion": "Ca 86%"}, {"frequency_cm-1": 246, "symmetry": "Eg", "allowed_in": "Raman", "gruneisen_parameter": 1.63, "slope_cm-1_per_GPa": 3.4, "kinetic_energy_and_motion": "O 85%, Ca 15%; turns IrO₆ groups"}, {"frequency_cm-1": 257, "symmetry": "A2u", "allowed_in": "infrared", "gruneisen_parameter": 1.56, "slope_cm-1_per_GPa": 3.4, "kinetic_energy_and_motion": "O 78%, Ca 21%; bends IrO₆ groups"}, {"frequency_cm-1": 263, "symmetry": "Eu", "allowed_in": "infrared", "gruneisen_parameter": 1.31, "slope_cm-1_per_GPa": 2.9, "kinetic_energy_and_motion": "Ca 90%"}, {"frequency_cm-1": 268, "symmetry": "Eg", "allowed_in": "Raman", "gruneisen_parameter": 1.39, "slope_cm-1_per_GPa": 3.1, "kinetic_energy_and_motion": "Ca 85%, O 15%"}, {"frequency_cm-1": 289, "symmetry": "A2g", "allowed_in": "neither Raman nor infrared", "gruneisen_parameter": 0.83, "slope_cm-1_per_GPa": 2.0, "kinetic_energy_and_motion": "Ca 66%, O 34%"}, {"frequency_cm-1": 301, "symmetry": "Eu", "allowed_in": "infrared", "gruneisen_parameter": 0.62, "slope_cm-1_per_GPa": 1.6, "kinetic_energy_and_motion": "O 77%; bends IrO₆ groups"}, {"frequency_cm-1": 312, "symmetry": "A2u", "allowed_in": "infrared", "gruneisen_parameter": 0.86, "slope_cm-1_per_GPa": 2.2, "kinetic_energy_and_motion": "Ca 63%, O 23%"}, {"frequency_cm-1": 314, "symmetry": "Eg", "allowed_in": "Raman", "gruneisen_parameter": 1.31, "slope_cm-1_per_GPa": 3.4, "kinetic_energy_and_motion": "O 60%, Ca 40%"}, {"frequency_cm-1": 322, "symmetry": "A1u", "allowed_in": "neither Raman nor infrared", "gruneisen_parameter": 0.78, "slope_cm-1_per_GPa": 2.1, "kinetic_energy_and_motion": "O 88%; bends IrO₆ groups"}, {"frequency_cm-1": 334, "symmetry": "Eu", "allowed_in": "infrared", "gruneisen_parameter": 1.0, "slope_cm-1_per_GPa": 2.8, "kinetic_energy_and_motion": "O 87%; bends IrO₆ groups"}, {"frequency_cm-1": 343, "symmetry": "Eg", "allowed_in": "Raman", "gruneisen_parameter": 1.29, "slope_cm-1_per_GPa": 3.7, "kinetic_energy_and_motion": "O 97%; bends IrO₆ groups"}, {"frequency_cm-1": 377, "symmetry": "Eg", "allowed_in": "Raman", "gruneisen_parameter": 1.11, "slope_cm-1_per_GPa": 3.5, "kinetic_energy_and_motion": "O 95%; bends IrO₆ groups"}, {"frequency_cm-1": 382, "symmetry": "Eu", "allowed_in": "infrared", "gruneisen_parameter": 1.21, "slope_cm-1_per_GPa": 3.9, "kinetic_energy_and_motion": "O 99%; bends IrO₆ groups"}, {"frequency_cm-1": 401, "symmetry": "A2g", "allowed_in": "neither Raman nor infrared", "gruneisen_parameter": 1.21, "slope_cm-1_per_GPa": 4.1, "kinetic_energy_and_motion": "O 62%, Ca 38%; bends IrO₆ groups"}, {"frequency_cm-1": 403, "symmetry": "A2u", "allowed_in": "infrared", "gruneisen_parameter": 1.44, "slope_cm-1_per_GPa": 4.9, "kinetic_energy_and_motion": "O 72%, Ca 22%; bends IrO₆ groups"}, {"frequency_cm-1": 423, "symmetry": "Eu", "allowed_in": "infrared", "gruneisen_parameter": 1.09, "slope_cm-1_per_GPa": 3.9, "kinetic_energy_and_motion": "O 92%; bends IrO₆ groups"}, {"frequency_cm-1": 436, "symmetry": "A1g", "allowed_in": "Raman", "gruneisen_parameter": 1.05, "slope_cm-1_per_GPa": 3.9, "kinetic_energy_and_motion": "O 100%; bends IrO₆ groups"}, {"frequency_cm-1": 465, "symmetry": "A1u", "allowed_in": "neither Raman nor infrared", "gruneisen_parameter": 0.92, "slope_cm-1_per_GPa": 3.6, "kinetic_energy_and_motion": "O 91%; bends IrO₆ groups"}, {"frequency_cm-1": 498, "symmetry": "A2u", "allowed_in": "infrared", "gruneisen_parameter": 1.32, "slope_cm-1_per_GPa": 5.5, "kinetic_energy_and_motion": "O 82%; stretches Ir–O antisymmetrically"}, {"frequency_cm-1": 502, "symmetry": "Eu", "allowed_in": "infrared", "gruneisen_parameter": 1.26, "slope_cm-1_per_GPa": 5.3, "kinetic_energy_and_motion": "O 86%; stretches Ir–O antisymmetrically"}, {"frequency_cm-1": 532, "symmetry": "Eg", "allowed_in": "Raman", "gruneisen_parameter": 0.81, "slope_cm-1_per_GPa": 3.6, "kinetic_energy_and_motion": "O 100%; stretches Ir–O antisymmetrically"}, {"frequency_cm-1": 548, "symmetry": "A1u", "allowed_in": "neither Raman nor infrared", "gruneisen_parameter": 1.24, "slope_cm-1_per_GPa": 5.7, "kinetic_energy_and_motion": "O 94%; stretches Ir–O antisymmetrically"}, {"frequency_cm-1": 548, "symmetry": "A2g", "allowed_in": "neither Raman nor infrared", "gruneisen_parameter": 0.61, "slope_cm-1_per_GPa": 2.8, "kinetic_energy_and_motion": "O 97%; stretches Ir–O symmetrically"}, {"frequency_cm-1": 562, "symmetry": "Eu", "allowed_in": "infrared", "gruneisen_parameter": 1.19, "slope_cm-1_per_GPa": 5.6, "kinetic_energy_and_motion": "O 88%; stretches Ir–O antisymmetrically"}, {"frequency_cm-1": 592, "symmetry": "Eg", "allowed_in": "Raman", "gruneisen_parameter": 0.96, "slope_cm-1_per_GPa": 4.8, "kinetic_energy_and_motion": "O 97%; stretches Ir–O antisymmetrically"}, {"frequency_cm-1": 644, "symmetry": "A1g", "allowed_in": "Raman", "gruneisen_parameter": 0.87, "slope_cm-1_per_GPa": 4.7, "kinetic_energy_and_motion": "O 100%; stretches Ir–O symmetrically"}], "bulk_modulus_GPa": 119, "percent_change_of_axes_for_1_percent_of_volume": {"a": 0.39, "c": 0.22}}, "structure": {"cell": {"a": 9.328, "c": 11.144}, "sites": [["Ca", "6a", 0, 0, 0.25], ["Ca", "18e", 0.3615, 0, 0.25], ["Ir", "6b", 0, 0, 0], ["O", "36f", 0.0321, 0.1918, 0.3959]], "relaxed_in": "r²SCAN", "starting_structure": "a measured one from the Crystallography Open Database"}, "ground_state": {"method": "r²SCAN", "program": "dft", "energy_above_hull_meV_per_atom": 30, "magnetic_order": "ferromagnetic", "kind_of_order_is_decided_in_this_method": false}, "notes_on_the_results": {"notes": ["If it's really a metal, free electrons largely hide the infrared lines.", "A separate calculation of its harmonic spectrum, by frozen waves, found no imaginary mode at its own wavevectors.", "The remaining notes are on the crystal's structure and ground state.", "The magnetic order is undecided, since the lowest states are too close to rank with confidence.", "A distortion to a lower symmetry strains the crystal by up to 1.0% and shifts atoms by up to 0.03 Å, which is averaged out in the structure that is given."]}, "run_times": {"this_property": ["r²SCAN relaxation in a fixed cell, 9 runs (22 atoms, 320 k-points, spin-polarised): from 47 s (2 steps) to 2.1 min (5 steps) on 16 vCPUs (AMD EPYC), summing to 13 min.", "r²SCAN finite-difference Γ-point phonons with their ground state, 3 runs (22 atoms, 320 k-points, spin-polarised): 69 to 74 min each on 16 vCPUs (AMD EPYC), summing to 3.6 h.", "Together these used 60 vCPU-hours."]}}